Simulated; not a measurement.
{"formula": "Sr2H2IBr", "space_group": "P4mm", "property": "relaxed structure and formation energy", "method": {"name": "r²SCAN+rVV10", "program": "dft"}, "notes": ["A learned potential took the relaxation's first steps, and DFT finished it. No distortion of lower symmetry was looked for, except any that an order of spins or orbitals brings, so the crystal may be unstable against one.", "The values with spin–orbit coupling rest on a further run, with no atom moved. All the others leave it out.", "The hull is built from a list of measured and predicted phases of these elements, in the same method. Most of those were relaxed by a learned potential and then loosely by DFT, which in a few left the potential's cell as it was.", "The formation energy leaves out zero-point energy, which matters with so much hydrogen.", "A label such as Sr1 counts that element's sites, in the structure's order.", "Our list of phases has no other structure of this formula, so none was compared.", "The gap in r²SCAN+rVV10 is typically 20 to 30% too narrow, by our tests."], "structure": {"cell": {"a": 4.247, "c": 7.851}, "sites": [["Sr", "1a", 0, 0, 0], ["Sr", "1b", 0.5, 0.5, 0.3384], ["H", "2c", 0.5, 0, 0.1786], ["I", "1a", 0, 0, 0.5397], ["Br", "1b", 0.5, 0.5, 0.8645]], "relaxed_in": "r²SCAN+rVV10", "before_relaxation": {"source": "a calculated one, made by putting other elements into a structure from the Materials Project or the Crystallography Open Database and relaxing it with the learned potential PET-OMat", "space_group": "P4mm", "cell": {"a": 4.248, "c": 8.386}, "sites": [["Sr", "1a", 0, 0, 0], ["Sr", "1b", 0.5, 0.5, 0.3225], ["H", "2c", 0.5, 0, 0.1686], ["I", "1a", 0, 0, 0.5189], ["Br", "1b", 0.5, 0.5, 0.8647]]}}, "values": {"formation_energy_eV_per_atom": -1.505, "energy_above_hull_meV_per_atom": 6, "cohesive_energy_eV_per_atom": 3.42, "band_gap_eV": 3.96, "gap_is_direct": true, "least_direct_gap_eV": 3.96, "density_g_per_cm3": 4.5, "volume_Å3_per_atom": 23.6, "magnetic_order": "none", "formation_energy_with_spin_orbit_eV_per_atom": -1.499, "band_gap_with_spin_orbit_eV": 3.86, "least_direct_gap_with_spin_orbit_eV": 3.86, "dimensions_of_bonding": 3, "is_polar": true, "nearest_neighbours_Å": {"Sr–H": 2.47, "Sr–Br": 3.19, "Sr–I": 3.39}, "neighbours": {"Sr1": "4 H at 2.54 Å, 4 Br at 3.19 Å and 1 I at 3.61 Å [1 more I at 4.24 Å]", "Sr2": "4 H at 2.47 Å and 4 I at 3.39 Å [SrH₄I₄ square antiprism]", "H": "4 Sr (2 at 2.47 and 2 at 2.54 Å)", "I": "5 Sr (4 at 3.39 and 1 at 3.61 Å)", "Br": "4 Sr at 3.19 Å"}, "lowest_mixture_of_other_formulas": [{"formula": "SrHBr", "space_group": "P4/nmm", "share_of_atoms": 0.5, "formation_energy_eV_per_atom": -1.634, "structure_is_from": "the Materials Project"}, {"formula": "SrHI", "space_group": "P4/nmm", "share_of_atoms": 0.5, "formation_energy_eV_per_atom": -1.387, "structure_is_from": "the Materials Project"}], "energy_above_that_mixture_meV_per_atom": 6}, "notes_on_the_results": {"notes": ["Through its 4 H, 1 I and 4 Br, Sr1 shares faces with 4 Sr, edges with 4 Sr, and corners with 8 Sr. Through its 4 H and 4 I, Sr2 shares faces with 4 Sr, edges with 4 Sr, and corners with 8 Sr.", "The crystal's strongest bonds, judged by their lengths, formed layers before its relaxation, and now form a three-dimensional network. A bond that joins them, Sr–I, has shortened from 4.03 to 3.61 Å.", "The formation energy is relative to fcc Sr (ferromagnetic in r²SCAN+rVV10, unlike the real metal; the moments lower that metal by about 8 meV per Sr atom), H₂ molecules, solid I₂ and solid Br₂.", "No moments survive from a start with parallel spins.", "The band gap is direct, at Z."], "on_the_method": {"known_error": "On compounds with a large volume per atom in our tests, it missed measured formation enthalpies by 0.06 eV per atom and volumes by 1.7% on average. Its competing phases and elements may have used any of our builds. Put on one zero, their energies agreed within 0.13 meV per atom in nine of ten, but about one magnetic run in fifty ended in another state."}}, "run_times": {"relaxation_and_ground_state": ["The learned potential PET-MAD, first guess at the structure, which DFT may not use (6 atoms): 11 s on 4 vCPUs (AMD EPYC).", "r²SCAN+rVV10 single point, 3 runs (6 atoms): from 4 s (75 k-points) to 13 s (294 k-points) on 4 vCPUs, summing to 24 s.", "r²SCAN+rVV10 relaxation (6 atoms, 64 k-points, 5 steps): 7 s on 4 vCPUs (AMD EPYC).", "r²SCAN+rVV10 single point with band energies, 3 runs (6 atoms, 64 k-points): from 5 s (bands at 5 k-points) to 18 s (bands at 65 k-points) on 4 vCPUs, summing to 30 s.", "r²SCAN+rVV10+SOC single point with band energies (6 atoms, 75 k-points, bands at 10 k-points): 16 s on 4 vCPUs (Intel Xeon).", "Together these used 5.9 vCPU-minutes."]}}